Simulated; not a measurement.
{"formula": "Pd6SbAs2", "space_group": "C2/m", "property": "optical response and colour of a metal", "method": {"name": "r²SCAN", "program": "dft", "known_error": "In our tests on 21 metals, its reflectance near 633 nm missed the measured one by 4 percentage points in the median, but by 19 to 28 in copper, TiN and AuAl₂, and in an earlier test by 38 in VN."}, "notes": ["The spectrum is that of independent particles, without local fields or spin–orbit coupling. The free electrons' damping isn't calculated, but taken as 0.1 eV. The transitions between bands are smeared by 0.1 eV, and their lifetimes, which would smooth peaks and dips, are left out.", "A reflectance is a flat surface's at normal incidence, and the colour is that of its mirror reflection in daylight. They and ε are means over polarisations. The film is free-standing and has that mean ε, and the sunlight is AM1.5G. The sphere is far smaller than the wavelength, and a value for a range is a mean over photon energy.", "The lowest plasmon is taken as the first energy at which ε₁ rises through zero with an ε₂ under 2, or under 5 if that zero is sharp. The strongest peak of energy loss can lie far higher. Over 8 eV ε₁ often grazes zero, so the plasmon can be many eV wide, and another zero could have counted. Its energy hasn't been tested against measurement."], "caution": "The crystal's structure or ground state is in some doubt; see the notes after the results.", "structure": {"cell": {"a": 10.221, "b": 3.663, "c": 8.062, "beta": 101.75}, "sites": [["Pd", "4i", -0.0176, 0, 0.3266], ["Pd", "4i", 0.3207, 0, 0.7288], ["Pd", "4i", 0.3363, 0, 0.0887], ["Sb", "2a", 0, 0, 0], ["As", "4i", 0.3465, 0, 0.4191]], "relaxed_in": "r²SCAN", "starting_structure": "a calculated one from the Alexandria database"}, "values": {"unscreened_plasma_energy_of_free_electrons_eV": 3.93, "least_unscreened_plasma_energy_over_polarisations_eV": 3.43, "polarisation_of_plasmon_and_onset": "in the direction in which the crystal conducts best", "lowest_plasmon_eV": 16.06, "interband_onset_eV": null, "reflectance_percent": {"450 nm": 54, "550 nm": 59, "633 nm": 62, "650 nm": 62}, "permittivity_at_633_nm": {"ε1": -7.5, "ε2": 20}, "interband_ε2": {"0.5 eV": 102, "0.75 eV": 60, "1 eV": 46, "1.25 eV": 39, "1.5 eV": 28, "2 eV": 19, "3 eV": 11, "5 eV": 7.4}, "plasmonic_quality_−ε1/ε2_at_633_nm": 0.37, "colour_CIELAB": {"L*": 81, "a*": 0, "b*": 4, "C*": 4}, "sunlight_absorbed_by_an_opaque_piece_percent": 36, "daylight_through_a_10_nm_film_percent": 24, "width_of_hyperbolic_range_eV": 0.0, "absorption_of_a_small_sphere_in_water_um2_per_um3": {"400 to 700 nm": 18, "700 to 1350 nm": 4.3}, "mean_interband_ε2_from_800_to_2500_nm": 50}, "ground_state": {"method": "r²SCAN", "program": "dft", "energy_above_hull_meV_per_atom": 101, "magnetic_order": "none"}, "notes_on_the_results": {"notes": ["The free electrons' plasma energy is 3.93 eV (4.6 at 6° from c, 3.6 along b and 3.4 nearly perpendicular to the bc plane). The plasmon is given for light polarised in the direction in which the crystal conducts best. That polarisation's ε₁ first rises through zero at 3.38 eV, but with an ε₂ of 9.6 that is too damped to count as a plasmon. The lowest zero that is sharp, or has little loss, is the plasmon at 16.06 eV.", "For light polarised in the direction in which the crystal conducts best, the ε₂ of the transitions between bands is already over 1 at 0.3 eV, the lowest energy that is looked at, so no onset is given. A clear window, in which it stays under 1 just above the plasmon, is looked for only where the plasmon lies under 5 eV.", "At 633 nm, depending on the polarisation, the reflectance runs from 58 to 65%, a contrast of 7 points.", "The absorption of a small sphere of it in water has no strong, clear peak between 0.5 and 5 eV, but rises to 64 μm² per μm³ by 5 eV. The sphere's plasmon needs ε₁ near −3.5 and a small ε₂.", "From 3.36 eV to 3.80 eV, ε₁ is negative for one polarisation and positive for another. But to count as hyperbolic it has to be larger in size than ε₂ in both, and no such range is 0.05 eV wide. Within that stretch it comes nearest at 3.52 eV, where ε is −2.4 + 9.5i at 5° from a and 0.58 + 10i nearly perpendicular to the ab plane.", "The remaining notes are on the crystal's structure and ground state.", "The crystal's relaxation moved far from the starting structure."]}, "run_times": {"this_property": ["r²SCAN single point with independent-particle optics (9 atoms, 480 k-points, 240-point k-mesh for the optics, 153 bands, k·p interpolation between the k-points): 41 s on 16 vCPUs (AMD EPYC)."]}}